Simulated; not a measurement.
{"subject": "A step of wet etching: the Zn–O bond of Zn(OH)(H₂O)₂–OZn(OH)(H₂O)₂, attacked in water by H₃PO₄, with 3 further water molecules", "context": "The cluster is a free molecule that stands for one site of an oxide of In, Ga, Zn or Sn, such as IGZO or ITO, with no lattice to hold it. A metal starts with at most four neighbours here, fewer than it has in many solids, and so may react far more easily than its film. Its levels include its uptake of water, which is taken to be fast, so they aren't like for like with a nonmetal's. It can take up only the case's own few waters, which it shares with any second metal, so it may still have too few. The etchant is met in hot phosphoric acid. Clusters and etchants are crossed systematically, so this needn't be a workable etch, and one step's rate isn't a film's etch rate.", "cluster_smiles": "[OH][Zn](<-[OH2])(<-[OH2])[O:2][Zn:1]([OH])(<-[OH2])<-[OH2]", "etchant_smiles": "[OH:3]P(O)(O)=O", "numbered_atoms": "1 is the centre, 2 leaves it, and 3 or an atom like it attacks. Protons on N, O, S and halogens are free to move, so the names are of the starting forms.", "total_charge": 0, "method": {"search": "A learned potential (OrbMol-v2), with a correction for the solvent that we fitted to DFT, searched at random for the complexes, intermediates and saddles, with protons passing directly or by way of the other molecules. It kept only paths on which the named etchant breaks the named bond, though a water may bind the centre too, and which leave the cluster's other bonds whole. So an attack by another of the molecules, on another bond or on a capping group may be faster. It also left out structures with a further bridge to a metal, which can be much lower. Most of that search ran on a quicker network that we taught to copy the potential, which then refined the lowest. A second search tried more of the waters on each metal, and other ways of sharing them and their protons, at the minima and saddles of the likelier paths, and a third did so again at those that then seemed to decide the barrier. DFT converged those that seemed clearly lower, and ωB97M-V chose among them. B3LYP-D4 binds each of a metal's ligands about 10 kJ/mol more weakly than ωB97M-V. That, and its liking for H₃O⁺, were then allowed for in choosing those forms, the paths and the side wells. All structures are closed shells, so no path by way of radicals, or of the solid's own electrons and holes, was searched.", "structures_and_vibrations": "B3LYP-D4 in PySCF, in a C-PCM continuum of water with SMD's radii (but at least 2 Å for metals), then converged the lowest candidates, followed each saddle downhill to both its ends by relaxations in short steps, and gave the vibrations, by differences of its forces. Its basis is def2-SVP on H to F, and def2-TZVP on heavier atoms without the main groups' f functions, with diffuse functions on N, chalcogens and halogens. Every structure, vibration and energy here is from DFT or beyond. ", "energies": "Final energies are single points by PySCF, in the def2-TZVPD basis with density fitting, in SMD's continuum of water at 25 °C, with SMD18's radii for Br and I and at least 2 Å for each metal. Elements past Kr have def2's scalar-relativistic core potentials, and there is no other relativity, no spin–orbit coupling and no counterpoise correction. The second continuum is C-PCM, with 1.2 times the van der Waals radii (1.32 Å for H, and at least 2.4 Å for metals) and no surface tensions. The values in a vacuum are on the same structures. There most ions with two or more negative charges don't bind their last electrons, which only the basis holds in. CCSD(T) is a composite estimate of its basis limit in a vacuum, with ωB97M-V's solvation energy added: Hartree–Fock in quadruple zeta, MP2's correlation extrapolated from triple and quadruple zeta (both by PySCF), and Psi4's DLPNO-CCSD(T) less its local MP2 in triple zeta, with its normal cut-offs, but for a tight one on pairs and looser ones on triples. The bases are jun-cc-pV(n+d)Z for H, B to F and Al to Cl, cc-pwCVnZ for the d block, and aug-cc-pwCVnZ less its highest diffuse shell for the heavier p block, with core potentials from Cu on. The d block's outer cores and the heavier p block's d shells are correlated, and other cores are frozen. On 14 small reactions of ours, the local approximation was 0.014 eV (0.6% of their mean size) from canonical CCSD(T) on average, and at most 0.04 eV (3%), and bound every complex a little too weakly.", "charges_and_bond_orders": "Charges, Wiberg's bond orders (both in intrinsic atomic orbitals) and frontier levels are ωB97M-V's in SMD. Atoms are numbered by their lines in that point's own structure, and angles are in degrees.", "free_energies": "A free energy adds to each method's energy the zero-point and thermal terms of a rigid rotor and harmonic oscillator, with Grimme's free-rotor entropy for soft modes, at 1 mol/L. Each state is the lowest arrangement that was found for it, with no symmetry number or entropy of conformers, so values are for one bond. Changes of conformer and of hydrogen bonds, the moves of protons away from an intermediate's centre or within the reactants' and products' complexes, and a metal's uptake of water are all taken to be fast.", "barriers_and_rates": "The barrier is the largest rise in free energy along the path, from the separate reactants, their complex, or any intermediate that is reached before that rise's top. B3LYP-D4, with estimated thermal terms, judges which minima off the path are so reached. But where such a minimum seemed deep enough to raise the barrier, and its way in lay within about 30 kJ/mol of that top, ωB97M-V at 25 °C settles it for all methods. Every method's barrier is along the path that is lowest by ωB97M-V, which needn't be its own lowest. Rates are Eyring's, with no tunnelling or recrossing. The continuum is that of pure water at 25 °C at every temperature, which is a rough stand-in for a hot or concentrated bath, and its own entropy is counted in the energy. Bringing molecules together costs a gas's entropy here, so a barrier from the separate reactants probably grows too fast with temperature, by roughly 15 kJ/mol in 100 K, and these rates give no reliable activation energy."}, "known_errors": "These calculations missed their check against measurements, in every method. On 31 measured rates of molecules in water, ωB97M-V's barriers are 13 kJ/mol (17%) off on average, which is over a hundredfold in rate. It orders 49 of 53 clearly different pairs of molecules' rates rightly, but its differences are about as far off as the measured ones are large. Against 19 etch rates of Si, Ge and their compounds, each taken as one site's barrier, it's 27 kJ/mol (30%) off, and orders only 16 of 21 clear pairs rightly, so it doesn't predict selectivities. Its 22 activation energies are 30 kJ/mol (51%) too low on average. No molecule tested an oxidation, fluoride's attack on Si, or any bond of Si or Ge but Si–O, and nothing tested HfO₂, ZrO₂, a low-k film or any III–V compound but AlN. For metals, ωB97M-V's barriers are 15 kJ/mol (29%) too low on average for eight exchanges on dissolved Al and Ga. Against nine etch rates of metals' oxides they are 44 (54%) too low, and order only 8 of 14 clear pairs rightly. In our own tests, three new searches in place of the one, with an earlier and less thorough way of following them up, moved 102 barriers by 4 kJ/mol (6%) on average, 13 of them by over 10, and by at most 26. Converging and vibrating the structures again in a triple-zeta basis on every atom moved 21 smaller cases' barriers by 1.2 kJ/mol (1.4%) on average, and by at most 4. The forces leave out the grid's response. Adding it, on a finer grid, moved 34 structures' free energies by 0.3 kJ/mol on average (0.4% of a typical barrier), and by at most 3.", "separate_reactants": {"about": "The zero of every level is the cluster alone at 1 mol/L, and the etchant together with its waters at 1 mol/L, each in the continuum. The cluster's form has OH(Zn) and OH(Zn)(Zn) in place of the named form's O(Zn)(Zn) and OH₂(Zn), since none was found that is clearly lower by ωB97M-V. Its metal has taken up no more water there, so the other levels include any that it then binds.", "cluster": {"centre": "Zn6", "centre's_charge": 1.54, "centre's_neighbours": [{"atoms": "Zn6–O5", "group": "OH(Zn), which leaves", "length_ang": 2.0, "bond_order": 0.16, "charge": -1.17, "hydrogen_bonds_accepted": 0}, {"atoms": "Zn6–O7", "group": "OH", "length_ang": 1.952, "bond_order": 0.21, "charge": -1.08, "hydrogen_bonds_accepted": 1, "angle_from_the_leaving_atom": 105}, {"atoms": "Zn6–O8", "group": "OH₂", "length_ang": 2.078, "bond_order": 0.12, "charge": -0.81, "hydrogen_bonds_accepted": 0, "angle_from_the_leaving_atom": 111}, {"atoms": "Zn6–O9", "group": "OH", "length_ang": 1.949, "bond_order": 0.21, "charge": -1.08, "hydrogen_bonds_accepted": 1, "angle_from_the_leaving_atom": 101}], "highest_filled_eV": -10.229, "lowest_empty_eV": 0.43, "imaginary_modes_counted_as_real_per_cm": ["68i"]}, "etchant_with_its_waters": {"molecules": "H₃PO₄ + 3 H₂O", "highest_filled_eV": -11.023, "imaginary_modes_counted_as_real_per_cm": ["14i"]}}, "mechanism": "binding first: the metal takes a new group, beside its waters or in place of one, and the bond breaks afterwards", "lowest_path_found": [{"point": "the reactants' complex", "molecules": "Zn₂H₁₆O₉²⁺ + HPO₄²⁻ + H₂O", "free_energy_at_25_C_kJ_per_mol": {"ωB97M-V": -69.4, "PBE0-D3(BJ)": -66.6, "r²SCAN-D4": -76.1, "LC-ωPBE-D3(BJ)": -63.0, "ωB97M-V in C-PCM": -72.4}, "energy_without_thermal_terms_by_ωB97M-V_kJ_per_mol": -155.7, "centre": "Zn6", "centre's_charge": 1.56, "centre's_neighbours": [{"atoms": "Zn6–O5", "group": "OH(Zn), which leaves", "length_ang": 2.046, "bond_order": 0.16, "charge": -1.1, "hydrogen_bonds_accepted": 1}, {"atoms": "Zn6–O7", "group": "OH₂", "length_ang": 2.181, "bond_order": 0.1, "charge": -0.8, "hydrogen_bonds_accepted": 0, "angle_from_the_leaving_atom": 178}, {"atoms": "Zn6–O8", "group": "OH₂", "length_ang": 2.138, "bond_order": 0.11, "charge": -0.83, "hydrogen_bonds_accepted": 0, "angle_from_the_leaving_atom": 97}, {"atoms": "Zn6–O9", "group": "OH₂", "length_ang": 2.167, "bond_order": 0.11, "charge": -0.84, "hydrogen_bonds_accepted": 0, "angle_from_the_leaving_atom": 91}, {"atoms": "Zn6–O16", "group": "OH₂", "length_ang": 2.142, "bond_order": 0.11, "charge": -0.85, "hydrogen_bonds_accepted": 0, "angle_from_the_leaving_atom": 91}, {"atoms": "Zn6–O17", "group": "OH₂", "length_ang": 2.164, "bond_order": 0.11, "charge": -0.83, "hydrogen_bonds_accepted": 0, "angle_from_the_leaving_atom": 94}]}, {"point": "saddle 1", "what": "Between the two ends of its descents, Zn6–O13 forms.", "unstable_mode_per_cm": "71i", "that_mode_mostly_changes": ["Zn6–O13"], "free_energy_at_25_C_kJ_per_mol": {"ωB97M-V": -64.4, "PBE0-D3(BJ)": -55.7, "r²SCAN-D4": -68.7, "LC-ωPBE-D3(BJ)": -54.7, "ωB97M-V in C-PCM": -67.7}, "energy_without_thermal_terms_by_ωB97M-V_kJ_per_mol": -142.0, "centre": "Zn6", "centre's_charge": 1.55, "centre's_neighbours": [{"atoms": "Zn6–O5", "group": "OH(Zn), which leaves", "length_ang": 1.957, "bond_order": 0.2, "charge": -1.15, "hydrogen_bonds_accepted": 0}, {"atoms": "Zn6–O3", "group": "OH₂", "length_ang": 2.066, "bond_order": 0.14, "charge": -0.84, "hydrogen_bonds_accepted": 0, "angle_from_the_leaving_atom": 126}, {"atoms": "Zn6–O7", "group": "OH₂", "length_ang": 2.06, "bond_order": 0.14, "charge": -0.83, "hydrogen_bonds_accepted": 0, "angle_from_the_leaving_atom": 117}, {"atoms": "Zn6–O8", "group": "OH", "length_ang": 1.976, "bond_order": 0.19, "charge": -1.09, "hydrogen_bonds_accepted": 1, "angle_from_the_leaving_atom": 100}, {"atoms": "Zn6–O13", "group": "O(P)", "length_ang": 2.654, "bond_order": 0.04, "charge": -1.09, "hydrogen_bonds_accepted": 1, "angle_from_the_leaving_atom": 76}]}, {"point": "intermediate 1", "what": "an intermediate with the bond whole, and a new group other than water on the metal", "molecules": "Zn₂H₁₃PO₁₁ + 3 H₂O", "free_energy_at_25_C_kJ_per_mol": {"ωB97M-V": -81.8, "PBE0-D3(BJ)": -82.2, "r²SCAN-D4": -87.6, "LC-ωPBE-D3(BJ)": -77.0, "ωB97M-V in C-PCM": -91.2}, "energy_without_thermal_terms_by_ωB97M-V_kJ_per_mol": -174.2, "centre": "Zn6", "centre's_charge": 1.56, "centre's_neighbours": [{"atoms": "Zn6–O5", "group": "OH(Zn), which leaves", "length_ang": 2.001, "bond_order": 0.18, "charge": -1.17, "hydrogen_bonds_accepted": 0}, {"atoms": "Zn6–O7", "group": "OH₂", "length_ang": 2.142, "bond_order": 0.11, "charge": -0.84, "hydrogen_bonds_accepted": 0, "angle_from_the_leaving_atom": 89}, {"atoms": "Zn6–O8", "group": "OH₂", "length_ang": 2.088, "bond_order": 0.13, "charge": -0.84, "hydrogen_bonds_accepted": 0, "angle_from_the_leaving_atom": 117}, {"atoms": "Zn6–O9", "group": "OH₂", "length_ang": 2.06, "bond_order": 0.14, "charge": -0.83, "hydrogen_bonds_accepted": 0, "angle_from_the_leaving_atom": 126}, {"atoms": "Zn6–O13", "group": "O(P)", "length_ang": 2.091, "bond_order": 0.13, "charge": -1.12, "hydrogen_bonds_accepted": 1, "angle_from_the_leaving_atom": 93}]}, {"point": "saddle 2", "what": "Between the two ends of its descents, Zn6–O5 breaks.", "unstable_mode_per_cm": "90i", "that_mode_mostly_changes": ["O5–Zn6"], "free_energy_at_25_C_kJ_per_mol": {"ωB97M-V": -52.7, "PBE0-D3(BJ)": -52.6, "r²SCAN-D4": -60.9, "LC-ωPBE-D3(BJ)": -48.0, "ωB97M-V in C-PCM": -61.1}, "energy_without_thermal_terms_by_ωB97M-V_kJ_per_mol": -137.3, "centre": "Zn6", "centre's_charge": 1.55, "centre's_neighbours": [{"atoms": "Zn6–O5", "group": "OH(Zn), which leaves", "length_ang": 2.947, "bond_order": 0, "charge": -1.08, "hydrogen_bonds_accepted": 1}, {"atoms": "Zn6–O7", "group": "OH", "length_ang": 1.938, "bond_order": 0.23, "charge": -1.03, "hydrogen_bonds_accepted": 2, "angle_from_the_leaving_atom": 82}, {"atoms": "Zn6–O8", "group": "OH₂", "length_ang": 2.107, "bond_order": 0.11, "charge": -0.84, "hydrogen_bonds_accepted": 0, "angle_from_the_leaving_atom": 171}, {"atoms": "Zn6–O9", "group": "OH₂", "length_ang": 2.044, "bond_order": 0.14, "charge": -0.85, "hydrogen_bonds_accepted": 0, "angle_from_the_leaving_atom": 86}, {"atoms": "Zn6–O13", "group": "O(P)", "length_ang": 1.941, "bond_order": 0.18, "charge": -1.16, "hydrogen_bonds_accepted": 0, "angle_from_the_leaving_atom": 75}]}, {"point": "the products' complex", "molecules": "ZnH₁₁PO₉ + ZnH₆O₄ + H₂O", "free_energy_at_25_C_kJ_per_mol": {"ωB97M-V": -72.6, "PBE0-D3(BJ)": -66.9, "r²SCAN-D4": -78.0, "LC-ωPBE-D3(BJ)": -63.7, "ωB97M-V in C-PCM": -76.9}, "energy_without_thermal_terms_by_ωB97M-V_kJ_per_mol": -150.0, "centre": "Zn6", "centre's_charge": 1.56, "centre's_neighbours": [{"atoms": "Zn6–O5", "group": "OH(Zn), which leaves", "length_ang": 3.777, "bond_order": 0, "charge": -1.08, "hydrogen_bonds_accepted": 1}, {"atoms": "Zn6–O3", "group": "OH₂", "length_ang": 2.106, "bond_order": 0.12, "charge": -0.86, "hydrogen_bonds_accepted": 0}, {"atoms": "Zn6–O7", "group": "OH₂", "length_ang": 2.176, "bond_order": 0.1, "charge": -0.82, "hydrogen_bonds_accepted": 0}, {"atoms": "Zn6–O8", "group": "OH₂", "length_ang": 2.136, "bond_order": 0.11, "charge": -0.84, "hydrogen_bonds_accepted": 0}, {"atoms": "Zn6–O9", "group": "OH₂", "length_ang": 2.212, "bond_order": 0.09, "charge": -0.8, "hydrogen_bonds_accepted": 0}, {"atoms": "Zn6–O13", "group": "O(P)", "length_ang": 2.03, "bond_order": 0.15, "charge": -1.17, "hydrogen_bonds_accepted": 0}, {"atoms": "Zn6–O17", "group": "OH₂", "length_ang": 2.187, "bond_order": 0.1, "charge": -0.82, "hydrogen_bonds_accepted": 0}], "imaginary_modes_counted_as_real_per_cm": ["41i", "27i"]}], "barrier": {"at_25_C_kJ_per_mol": {"ωB97M-V": 29.0, "PBE0-D3(BJ)": 29.7, "r²SCAN-D4": 26.7, "LC-ωPBE-D3(BJ)": 29.0, "ωB97M-V in C-PCM": 30.1}, "range_over_the_methods_kJ_per_mol": 3.4, "that_range_as_percent_of_ωB97M-V's_barrier": 12, "by_ωB97M-V_it_runs": "from intermediate 1 to saddle 2", "its_parts_by_ωB97M-V_kJ_per_mol": {"energy_in_a_vacuum": 80.3, "the_continuum": -43.5, "zero_point_energy": -7.2, "thermal_enthalpy": 0.7, "minus_T_times_entropy": -1.3}, "the_same_rise_by_the_structures'_B3LYP-D4_kJ_per_mol": 28.8}, "rates": [{"celsius": 25, "barrier_by_ωB97M-V_kJ_per_mol": 29.0, "log10_of_the_rate_per_second_with_1_mol_per_L_of_etchant": {"ωB97M-V": 7.7, "PBE0-D3(BJ)": 7.6, "r²SCAN-D4": 8.1, "LC-ωPBE-D3(BJ)": 7.7, "ωB97M-V in C-PCM": 7.5}}, {"celsius": 80, "barrier_by_ωB97M-V_kJ_per_mol": 28.9, "log10_of_the_rate_per_second_with_1_mol_per_L_of_etchant": {"ωB97M-V": 8.6, "PBE0-D3(BJ)": 8.5, "r²SCAN-D4": 8.9, "LC-ωPBE-D3(BJ)": 8.6, "ωB97M-V in C-PCM": 8.4}}, {"celsius": 160, "barrier_by_ωB97M-V_kJ_per_mol": 28.9, "log10_of_the_rate_per_second_with_1_mol_per_L_of_etchant": {"ωB97M-V": 9.5, "PBE0-D3(BJ)": 9.4, "r²SCAN-D4": 9.7, "LC-ωPBE-D3(BJ)": 9.5, "ωB97M-V in C-PCM": 9.3}}], "net_reaction": {"about": "That bond's reaction with the neutral reagent, between separate molecules in the continuum with no explicit water, each at 1 mol/L but for water, which is pure. The form of [OH][Zn](<-[OH2])(<-[OH2])[O][Zn]([OH])(<-[OH2])<-[OH2] that is used has OH(Zn) and OH(Zn)(Zn) in place of the named form's O(Zn)(Zn) and OH₂(Zn), since none was found that is clearly lower by ωB97M-V. The form of O=P(O)(O)[O][Zn]([OH])(<-[OH2])<-[OH2] that is used has O(P) and OH₂(Zn) in place of the named form's OH(P) and OH(Zn), since none was found that is clearly lower by ωB97M-V. Against eight measured equilibria, ωB97M-V's net reactions are 28 kJ/mol (109%) too favourable for the four in which HF replaces a borate's OH, and 6 (47%) off on average for the rest.", "smiles": "O=P(O)(O)O + [OH][Zn](<-[OH2])(<-[OH2])[O][Zn]([OH])(<-[OH2])<-[OH2] >> O=P(O)(O)[O][Zn]([OH])(<-[OH2])<-[OH2] + [OH][Zn]([OH])(<-[OH2])<-[OH2]", "free_energy_at_25_C_kJ_per_mol": {"ωB97M-V": -21.1, "PBE0-D3(BJ)": -16.3, "r²SCAN-D4": -10.3, "LC-ωPBE-D3(BJ)": -20.7, "CCSD(T)": -26.8, "ωB97M-V in C-PCM": 18.3}, "energy_without_thermal_terms_by_ωB97M-V_kJ_per_mol": -11.7}, "other_saddles_or_held_points": {"about": "These are the structures' own B3LYP-D4 energies, with no thermal terms, above the reactants' complex. None is on the paths above.", "list": [{"between": ["the reactants' complex", "an intermediate with the bond whole, and a new group other than water on the metal"], "is_a_saddle": true, "energy_kJ_per_mol": 22.2, "changing_bonds_ang": ["Zn–O 2.69"]}, {"between": ["the reactants' complex", "the products' complex"], "is_a_saddle": true, "energy_kJ_per_mol": 27.4, "changing_bonds_ang": ["O–Zn 2.27", "O–H 1.19", "Zn–O 2.12", "O–H 1.22"]}, {"between": ["the products' complex", "an intermediate with the bond whole, and a new group other than water on the metal"], "is_a_saddle": true, "energy_kJ_per_mol": 28.0, "changing_bonds_ang": ["O–Zn 2.29", "O–H 1.19", "O–H 1.21"]}]}, "starts_in_the_search": 9947, "series": ["Zn(OH)(H₂O)₂ bound to a metal through O, in which what changes is the group that leaves", "Zn(OH)(H₂O)₂–OZn(OH)(H₂O)₂ with each etchant"], "structures_ang": {"the separate cluster": ["O -0.605 -3.624 -0.699", "Zn -0.295 -1.828 -0.171", "O -1.988 -0.972 0.653", "O 0.930 -1.546 1.468", "O 0.403 -0.329 -1.268", "Zn 0.330 1.320 -0.140", "O -1.556 1.515 0.321", "O 0.944 2.981 -1.228", "O 1.636 0.887 1.240", "H 0.027 -3.891 -1.382", "H -2.810 -1.234 0.212", "H -1.909 0.059 0.555", "H 1.707 -2.126 1.479", "H 1.834 2.918 -1.614", "H -1.686 2.044 1.121", "H -0.098 -0.233 -2.091", "H 0.359 3.230 -1.963", "H 1.492 1.397 2.049", "H 1.285 -0.569 1.457"], "the reactants' complex": ["O 1.946 -2.651 -0.252", "Zn 0.111 -2.098 -0.170", "O -0.601 -2.180 1.770", "O -1.593 -2.922 -0.943", "O 0.113 -0.272 -0.885", "Zn 1.212 1.135 0.114", "O 2.453 2.616 1.125", "O 0.308 0.860 2.031", "O -0.368 2.592 -0.157", "O -4.380 0.815 0.952", "P -3.016 0.035 0.512", "O -3.420 -1.327 -0.041", "O -2.152 -0.100 1.776", "O -2.400 0.956 -0.532", "O 1.243 -0.106 -3.271", "O 2.783 -0.276 0.475", "O 2.201 1.847 -1.675", "H 3.074 -0.296 1.399", "H -1.074 -3.004 1.963", "H -1.282 -1.433 1.855", "H -1.625 -2.922 -1.913", "H -2.352 -2.311 -0.630", "H 1.971 3.087 1.825", "H 0.739 0.147 2.526", "H -0.645 0.565 1.929", "H -4.883 0.341 1.634", "H -1.209 2.055 -0.278", "H -0.267 3.107 -0.972", "H 2.790 3.312 0.538", "H 2.536 -1.233 0.239", "H 0.595 0.179 -3.934", "H 0.717 -0.262 -2.432", "H -0.798 0.086 -0.929", "H 2.145 -3.372 0.362", "H 3.168 1.814 -1.606", "H 1.961 1.216 -2.404"], "saddle 1": ["O 1.310 4.248 -0.715", "Zn -1.008 -1.695 0.611", "O 1.408 0.855 -1.978", "O 0.961 -1.985 -0.185", "O -1.237 0.300 0.385", "Zn -0.508 1.099 -1.246", "O -0.918 3.093 -1.562", "O -1.552 0.102 -2.595", "O -3.034 -1.898 1.457", "O 3.338 1.997 1.746", "P 2.039 1.115 1.295", "O 2.528 0.113 0.234", "O 1.013 2.074 0.698", "O 1.596 0.453 2.586", "O -0.996 -3.861 1.017", "O -0.154 -1.482 2.551", "O -1.779 -2.098 -1.329", "H 1.198 5.024 -0.146", "H 1.961 0.551 -1.186", "H -1.719 -1.238 -1.904", "H 0.938 -2.080 -1.149", "H 1.572 -1.210 -0.006", "H -0.126 3.665 -1.336", "H 1.321 3.457 -0.096", "H -1.084 0.020 -3.438", "H -3.427 -1.021 1.595", "H -3.043 -2.317 2.333", "H 3.729 2.493 1.009", "H -1.155 3.295 -2.481", "H 1.449 0.138 -2.631", "H -1.743 -4.331 0.613", "H -0.205 -4.279 0.641", "H 0.308 -2.284 2.837", "H 0.538 -0.745 2.567", "H -0.804 0.773 1.111", "H -2.716 -2.342 -1.306"], "intermediate 1": ["O -2.414 -1.780 -1.145", "Zn -1.574 -1.365 0.549", "O -2.171 -1.888 2.408", "O 0.243 -2.353 0.476", "O -1.233 0.563 0.562", "Zn -0.205 1.149 -1.052", "O -1.835 0.509 -2.283", "O 1.064 -0.264 -1.919", "O -0.313 3.007 -1.937", "O 3.368 1.384 1.693", "P 1.952 0.786 1.168", "O 2.205 -0.595 0.564", "O 1.450 1.754 0.074", "O 1.063 0.790 2.394", "O -0.200 -2.648 -2.292", "O -0.040 -1.204 3.751", "O 1.206 4.381 -0.212", "H -3.303 -2.159 -1.110", "H -2.338 -2.838 2.521", "H 1.452 3.450 0.037", "H 0.323 -2.709 -0.433", "H 1.005 -1.701 0.568", "H -1.583 0.359 -3.207", "H 0.618 -1.113 -2.168", "H 1.646 -0.490 -1.151", "H 0.180 3.683 -1.393", "H -1.211 3.348 -2.070", "H 4.043 1.437 0.996", "H -2.162 -0.382 -1.937", "H -1.390 -1.660 3.012", "H -0.230 -3.227 -3.067", "H -1.143 -2.459 -2.020", "H 0.401 -0.468 3.235", "H -0.193 -0.842 4.637", "H -0.689 0.776 1.342", "H 2.009 4.770 -0.591"], "saddle 2": ["O 0.392 -1.890 0.769", "Zn -0.736 -1.825 -0.968", "O -1.153 -3.685 -1.808", "O -2.573 -2.013 0.085", "O -1.030 -0.047 -1.680", "Zn 0.938 1.436 -0.063", "O 2.005 -0.154 -0.365", "O 2.116 2.466 1.348", "O 0.989 2.766 -1.614", "O -1.920 1.990 2.968", "P -1.523 0.873 1.853", "O -2.805 0.279 1.301", "O -0.765 1.726 0.823", "O -0.623 -0.163 2.525", "O -0.023 1.368 -3.562", "O 1.136 -1.896 -2.093", "O 1.705 0.832 3.397", "H 2.935 -0.009 -0.143", "H -2.096 -3.891 -1.920", "H -0.736 -3.865 -2.667", "H -2.704 -1.149 0.595", "H -2.565 -2.717 0.751", "H 1.639 -1.213 -1.549", "H 3.061 2.484 1.129", "H 2.039 1.920 2.186", "H -1.649 0.456 -1.133", "H 0.634 2.324 -2.452", "H 1.881 3.083 -1.827", "H -2.475 1.631 3.680", "H 1.629 -2.725 -1.994", "H -0.739 1.795 -4.055", "H -0.478 0.774 -2.863", "H -0.043 -1.336 1.479", "H 1.542 1.253 4.254", "H 1.170 -1.323 0.494", "H 0.826 0.446 3.119"], "the products' complex": ["O 0.048 -2.443 -0.336", "Zn -1.145 -1.847 -1.753", "O 0.345 1.688 -1.879", "O -3.029 -1.710 -1.010", "O -0.753 -0.377 -2.933", "Zn 0.972 1.154 0.059", "O 0.623 3.161 0.824", "O 1.887 -0.649 -0.632", "O 2.951 2.031 -0.399", "O -1.541 0.642 2.961", "P -1.478 -0.192 1.695", "O -2.810 -0.862 1.360", "O -0.924 0.557 0.470", "O -0.387 -1.362 2.004", "O 0.327 2.409 3.383", "O -1.481 -3.514 -3.001", "O 1.766 0.524 1.997", "H 0.277 -3.381 -0.402", "H 1.077 1.962 -2.450", "H -0.080 0.867 -2.333", "H -3.590 -1.096 -1.509", "H -2.985 -1.348 -0.040", "H 0.467 3.073 1.800", "H 1.239 -1.422 -0.528", "H 2.068 -0.594 -1.582", "H -0.217 -0.671 -3.684", "H 3.691 1.477 -0.101", "H 3.066 2.877 0.062", "H -0.201 3.523 0.463", "H -0.713 -3.799 -3.525", "H -0.443 1.761 3.300", "H 0.251 2.848 4.242", "H -0.200 -1.881 1.153", "H -1.782 -4.311 -2.533", "H 1.469 1.180 2.667", "H 1.234 -0.277 2.190"]}, "run_times": ["search by a learned potential (OrbMol-v2) plus a model of solvation (36 atoms): 1,104 s on 32 vCPUs (AMD EPYC).", "convergence of saddles, with the descents to their ends, by B3LYP-D4 in C-PCM water, in PySCF, 9 runs (36 atoms): 905 to 2,211 s each on 16 vCPUs (AMD EPYC, Intel Xeon).", "relaxation of the lowest candidates by B3LYP-D4 in C-PCM water, in PySCF, 8 runs (36 atoms): 478 to 1,592 s each on 16 vCPUs (AMD EPYC, Intel Xeon).", "search by a learned potential (OrbMol-v2) plus a model of solvation, 11 runs (11 to 36 atoms): 66 to 3,763 s each on 16 vCPUs (AMD EPYC, Intel Xeon).", "vibrations by B3LYP-D4 in C-PCM water, in PySCF, 18 runs (36 atoms): 1,112 to 2,139 s each on 32 vCPUs (AMD EPYC, Intel Xeon).", "def2-TZVPD single points in PySCF, in four functionals in SMD water, and in ωB97M-V also in C-PCM and a vacuum, 14 runs (36 atoms): 631 to 1,590 s each on 16 vCPUs (AMD EPYC, Intel Xeon).", "relaxation of the lowest candidates by B3LYP-D4 in C-PCM water, in PySCF, 6 runs (16 to 19 atoms): 119 to 632 s each on 8 vCPUs (AMD EPYC, Intel Xeon).", "vibrations by B3LYP-D4 in C-PCM water, in PySCF, 4 runs (16 to 19 atoms): 212 to 961 s each on 16 vCPUs (AMD EPYC).", "relaxation of the lowest candidates by B3LYP-D4 in C-PCM water, in PySCF, 4 runs (8 to 17 atoms): 66 to 276 s each on 4 vCPUs (AMD EPYC, Intel Xeon).", "def2-TZVPD single points in PySCF, in four functionals in SMD water, and in ωB97M-V also in C-PCM and a vacuum, 6 runs (8 to 19 atoms): 126 to 429 s each on 4 vCPUs (AMD EPYC, Intel Xeon).", "search by a learned potential (OrbMol-v2) plus a model of solvation (8 atoms): 161 s on 4 vCPUs (AMD EPYC).", "vibrations by B3LYP-D4 in C-PCM water, in PySCF, 2 runs (8 to 11 atoms): 79 to 200 s each on 4 vCPUs (AMD EPYC)."]}